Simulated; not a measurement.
{"formula": "BiTaO4", "space_group": "Pnna", "property": "lattice thermal conductivity", "of": {"temperature_K": 600}, "method": {"name": "the phonons' Boltzmann equation with three-phonon, four-phonon and isotope scattering, and wave-like tunnelling between branches, on forces from r²SCAN", "program": "The DFT code, phono3py 4.13 and FourPhonon 1.3, with our own scripts for the force constants", "known_error": "In our test of r²SCAN near 300 K on 7 crystals with such strongly damped phonons, it was typically a factor of 1.4 from the measured value, and mostly too low."}, "notes": ["The conductivity is a mean over directions, for the perfect lattice as it is at 0 K, whether or not that survives to this temperature.", "The force constants were fitted to the forces in 58 randomly displaced supercells, with Born charges found by perturbation theory with r²SCAN.", "The strongest bonds set the cubic forces' share, which says little of a loosely held atom.", "The carriers' medians are weighted by the heat that each mode carries, and that of the free path needn't be the product of the other two. These medians follow whichever modes still carry the heat, so more scattering can raise them.", "Branches are counted from the lowest at each wavevector.", "The phonons' mesh has 243 wavevectors, and a listed mode's share of the heat is that of all its equivalent wavevectors together. The modes nearest Γ also stand for the longer waves that the mesh misses, so their shares, and those of the lowest frequencies, depend on the mesh. The four-phonon rates are sampled at random, so the lifetime and share of a mode that is scattered mostly that way can be far off.", "Tunnelling between branches is in the conductivity, and is left out of the shares of the heat and of the medians. Tunnelling isn't calculated again for any figure in grains, with one isotope or without four-phonon scattering.", "The grains' walls are taken to scatter every phonon.", "Wavevectors q are in the reciprocal axes of the conventional cell.", "The vibrations are calculated without spin–orbit coupling, which can shift them with such heavy atoms.", "The remaining notes are on the crystal's structure and ground state.", "With spin–orbit coupling a gap in r²SCAN is usually too narrow, so it needn't be nearer the real one than the gap without."], "caution": "Some of these results are doubtful; see the notes after them.", "values": {"conductivity_W_per_m_K": 2.1, "conductivity_by_axis_W_per_m_K": {"a": 2.5, "b": 2.0, "c": 1.8}, "isotopically_pure_conductivity_W_per_m_K": 2.1, "conductivity_in_100_nm_grains_W_per_m_K": 1.9, "lattice_thermal_diffusivity_mm2_per_s": 0.75, "isochoric_heat_capacity_MJ_per_m3_K": 2.78, "heat_carriers": {"median_free_path_nm": 3.2, "median_speed_km_per_s": 1.9, "median_lifetime_ps": 2.0, "percent_of_heat_capacity_that_carries_half_the_heat": 3.5}, "frequency_below_which_heat_is_carried_cm-1": {"50%": 64, "90%": 339}, "percent_of_heat_by_frequency_cm-1": {"0 to 100": 62, "100 to 200": 17, "200 to 300": 9, "300 to 400": 5, "400 to 500": 2, "500 to 600": 1, "over 600": 5}, "percent_of_heat_by_branch": {"1": 13, "2": 18, "3": 12, "4": 3, "5": 5, "6": 1, "7 to 72": 49}, "modes_that_carry_the_most_heat": [{"branch": 3, "at": "q = (1/9, 0, 0)", "equivalent_wavevectors": 2, "frequency_cm-1": 31, "speed_km_per_s": 4.4, "lifetime_ps": 17, "percent_of_heat": 3.8}, {"branch": 3, "at": "q = (0, 0, 1/9)", "equivalent_wavevectors": 2, "frequency_cm-1": 30, "speed_km_per_s": 3.8, "lifetime_ps": 17, "percent_of_heat": 3.4}, {"branch": 2, "at": "q = (1/9, 1/3, 0)", "equivalent_wavevectors": 4, "frequency_cm-1": 31, "speed_km_per_s": 3.0, "lifetime_ps": 9.4, "percent_of_heat": 2.4}, {"branch": 2, "at": "q = (1/9, 0, 1/9)", "equivalent_wavevectors": 4, "frequency_cm-1": 22, "speed_km_per_s": 1.9, "lifetime_ps": 25, "percent_of_heat": 2.2}, {"branch": 2, "at": "q = (0, 1/3, 1/9)", "equivalent_wavevectors": 4, "frequency_cm-1": 28, "speed_km_per_s": 2.2, "lifetime_ps": 14, "percent_of_heat": 1.9}, {"branch": 2, "at": "q = (0, 0, 1/9)", "equivalent_wavevectors": 2, "frequency_cm-1": 21, "speed_km_per_s": 2.9, "lifetime_ps": 16, "percent_of_heat": 1.9}, {"branch": 1, "at": "q = (1/9, 1/3, 1/9)", "equivalent_wavevectors": 8, "frequency_cm-1": 28, "speed_km_per_s": 1.9, "lifetime_ps": 8.4, "percent_of_heat": 1.5}, {"branch": 2, "at": "q = (1/9, 0, 0)", "equivalent_wavevectors": 2, "frequency_cm-1": 18, "speed_km_per_s": 2.7, "lifetime_ps": 19, "percent_of_heat": 1.5}], "heat_capacity_weighted_anharmonic_linewidth_percent_of_frequency": 6.3, "cubic_forces_at_classical_thermal_displacements_percent_of_harmonic": 19, "four_phonon_percent_of_heat_carrying_phonons_scattering": 18, "tunnelling_percent_of_conductivity": 37}, "structure": {"cell": {"a": 5.66, "b": 11.8, "c": 4.984}, "sites": [["Bi", "4c", 0.25, 0, 0.2209], ["Ta", "4d", 0.6363, 0.25, 0.25], ["O", "8e", 0.0848, 0.0977, 0.9123], ["O", "8e", 0.1435, 0.6959, 0.0059]], "relaxed_in": "r²SCAN", "starting_structure": "a measured one from the Crystallography Open Database"}, "ground_state": {"method": "r²SCAN", "program": "dft", "energy_above_hull_meV_per_atom": 0, "magnetic_order": "none"}, "notes_on_the_results": {"notes": ["The conductivity would be 15% higher without four-phonon scattering, and 1% lower in the relaxation-time approximation.", "Our own correction for the longest sound waves, which phono3py's mesh samples poorly, gives 6% of the conductivity.", "At 600 K its phonons are strongly damped. Heat then also shifts their frequencies, which is left out, and can change the value by a third or more.", "A separate calculation of its harmonic spectrum, by frozen waves, found no imaginary mode at its own wavevectors.", "The remaining notes are on the crystal's structure and ground state.", "Without spin–orbit coupling, a wide gap in r²SCAN of an oxide of Bi is typically within about 10% of the measured edge of absorption."]}, "run_times": {"this_property": ["Drawing of randomly displaced supercells: 2 s on 4 vCPUs (AMD EPYC).", "r²SCAN single point, 62 runs: from 9 s (72 atoms, 4 k-points) to 57 s (96 atoms, 6 k-points) on 16 vCPUs, summing to 28 min.", "r²SCAN DFPT permittivity and Born charges with their ground state (24 atoms, 24 k-points, 6×6×6 k-mesh for the field's response in a reduced basis): 1.8 min on 16 vCPUs (AMD EPYC).", "phono3py and FourPhonon, phonon Boltzmann transport with three-phonon scattering and randomly sampled four-phonon processes, after a fit of force constants to given forces (24 atoms, 243 three-phonon q-points): 4.8 min on 16 vCPUs (Intel Xeon).", "Together these used 9.2 vCPU-hours."]}}